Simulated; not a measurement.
{"material": "amorphous Fe₇₈B₁₂Nb₁₀", "nominal_atomic_percent": {"B": 12.0, "Fe": 78.0, "Nb": 10.0}, "how_its_cells_were_made": "The learned potential PET-OMat-S 1.0 cooled 4 melts of about 100 atoms (starting temperature 3000 to 3500 K) at 81 to 95 K/ps, with its pressure corrected to DFT's, to 45% of their starting temperature, and then to 300 K in a few ps. VASP, in r²SCAN at one k-point, with collinear spin from a ferromagnetic start, then relaxed each glass's atoms and volume at 0 K. So fast a quench leaves more disorder than a real glass has, and the composition may really crystallise or unmix.", "cell": "Number 1 of 3. One cell's values scatter about the glass's.", "atoms_in_the_cell": {"B": 12, "Fe": 78, "Nb": 10}, "structure": {"method": "A learned potential's quench, relaxed in r²SCAN by VASP.", "cubic_cell_side_angstrom": 10.553, "positions_angstrom": {"B": [[1.45, 3.04, 6.25], [1.67, 8.3, 0.38], [0.45, 3.39, 10.43], [4.08, 7.14, 5.52], [2.93, 9.25, 8.17], [9.93, 9.78, 1.99], [4.62, 3.59, 2.15], [3.36, 0.95, 9.74], [5.34, 3.38, 9.61], [5.23, 8.9, 10.45], [8.18, 9.44, 2.18], [1.58, 8.67, 9.11]], "Fe": [[4.57, 4.68, 8.11], [4.97, 8.82, 8.23], [10.42, 4.58, 6.52], [0.91, 6.37, 3.2], [2.31, 6.67, 1.37], [9.96, 6.4, 5.03], [3.42, 9.11, 5.98], [10.22, 2.52, 5.49], [3.49, 2.8, 6.48], [8.57, 6.14, 2.96], [7.01, 9.29, 9.44], [6.22, 5.86, 1.97], [5.66, 6.75, 6.97], [1.85, 1.89, 0.16], [4.11, 5.05, 5.7], [10.31, 2.65, 1.77], [1.21, 9.32, 6.95], [1.72, 2.13, 4.12], [1.04, 0.73, 2.09], [7.54, 8.26, 7.44], [4.73, 9.8, 3.29], [1.85, 4.43, 4.77], [8.28, 5.81, 7.32], [8.63, 3.02, 7.67], [4.23, 0.79, 5.05], [0.87, 8.46, 4.8], [7.36, 7.9, 0.94], [2.09, 4.69, 7.41], [1.15, 8.77, 2.43], [8.07, 0.47, 8.33], [1.9, 4.73, 9.79], [3.75, 5.51, 3.15], [4.78, 7.74, 1.63], [10.0, 4.94, 9.0], [6.18, 4.15, 3.61], [6.03, 2.2, 7.97], [7.06, 4.43, 9.02], [8.29, 4.46, 5.07], [0.76, 2.78, 8.3], [4.48, 2.16, 0.51], [6.43, 4.57, 6.51], [8.22, 3.83, 2.24], [5.72, 6.35, 4.39], [10.28, 4.19, 3.62], [6.29, 10.19, 1.36], [8.79, 7.32, 9.48], [3.25, 7.85, 3.64], [8.91, 3.47, 10.45], [1.87, 0.96, 6.23], [9.98, 1.38, 9.84], [3.98, 3.16, 4.08], [8.74, 9.88, 0.21], [7.75, 7.24, 5.3], [6.06, 1.84, 2.64], [8.61, 0.96, 1.94], [0.56, 9.93, 0.19], [9.31, 8.36, 3.57], [9.22, 9.29, 6.07], [8.18, 1.19, 6.09], [1.62, 0.34, 8.83], [9.9, 9.36, 8.68], [3.43, 2.77, 8.9], [5.23, 0.32, 9.57], [3.52, 7.67, 10.11], [10.01, 7.61, 1.17], [6.34, 3.81, 0.85], [8.32, 2.26, 3.92], [2.38, 10.22, 3.95], [5.66, 8.62, 5.41], [0.81, 6.84, 9.81], [10.49, 5.17, 1.15], [2.04, 6.62, 5.53], [10.23, 0.8, 7.25], [3.56, 1.4, 2.52], [6.13, 10.5, 6.87], [8.13, 5.61, 0.48], [6.74, 8.13, 3.15], [3.78, 0.51, 7.67]], "Nb": [[7.2, 1.76, 10.34], [10.27, 0.25, 4.23], [6.12, 2.41, 5.44], [3.04, 6.95, 7.81], [4.17, 5.09, 0.29], [2.16, 3.76, 1.95], [6.02, 6.77, 9.58], [7.24, 10.36, 4.2], [3.28, 9.95, 0.91], [0.04, 7.09, 7.45]]}}, "density": {"method": "The volume that VASP's r²SCAN gave after the learned potential's quench.", "known_error": "Against 31 measured amorphous metals it was 3% high on average, and its root-mean-square error in a change was 9%.", "g_per_cm3": 7.65}}